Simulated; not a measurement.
{"formula": "CuSc5Te8", "space_group": "F-43m", "property": "piezoelectric response", "method": {"name": "r²SCAN+rVV10, from the Berry phases and stresses of strained cells, the Born charges and the vibrations at Γ, at 0 K, with the response to a field in r²SCAN", "program": "dft", "known_error": "In our tests of r²SCAN on three crystals like wurtzite, d₃₃ was 2 to 20% from the measured one, and a soft crystal's coefficients, or those whose electrons' and atoms' parts largely cancel, can be much further off."}, "notes": ["The coefficients are the independent ones of one domain, in Voigt's notation, with x along a and y in the plane of a and b. e is for a held strain, and d for a free crystal. Both change sign in the inverted crystal.", "The values leave out spin–orbit coupling.", "The remaining notes are on the crystal's structure and ground state.", "r²SCAN+rVV10 puts Cu's and Ag's filled d levels too high, so such a compound's gap is typically 0.6 to 1.1 eV too narrow, and can close.", "With spin–orbit coupling a gap in r²SCAN+rVV10 is usually too narrow, so it needn't be nearer the real one than the gap without."], "caution": "Some of these results are doubtful; see the notes after them.", "values": {"largest_longitudinal_e_C_per_m2": 0.01, "largest_longitudinal_d_pC_per_N": 0.2, "largest_shear_d_pC_per_N": 0.3, "size_of_hydrostatic_d_pC_per_N": 0.0, "largest_longitudinal_g_mV_m_per_N": 1.4, "largest_thickness_coupling_k2_percent": 0.0, "largest_shear_thickness_coupling_k2_percent": 0.0, "largest_clamped_film_e31f_C_per_m2": 0.01, "largest_harvesting_figure_GPa": 0.0, "e_C_per_m2": {"e14": 0.01}, "d_pC_per_N": {"d14": 0.3}, "elastic_constants_GPa": {"C11": 68.0, "C12": 47.0, "C44": 20.4}}, "structure": {"cell": {"a": 11.921}, "sites": [["Cu", "4a", 0, 0, 0], ["Sc", "4c", 0.25, 0.25, 0.25], ["Sc", "16e", 0.6316, 0.6316, 0.6316], ["Te", "16e", 0.3836, 0.3836, 0.3836], ["Te", "16e", 0.8739, 0.8739, 0.8739]], "relaxed_in": "r²SCAN+rVV10", "starting_structure": "a calculated one from the Alexandria database"}, "ground_state": {"method": "r²SCAN+rVV10", "program": "dft", "energy_above_hull_meV_per_atom": 70, "magnetic_order": "none"}, "notes_on_the_results": {"notes": ["The longitudinal e is largest in size along [111], at +0.01 C/m². Of that, −0.12 comes from the electrons with the atoms held, and +0.13 from the atoms' shifts, to which the vibration at 237 cm⁻¹ (76% Sc and 24% Te, by kinetic energy) gives +0.19.", "A plate's most nearly longitudinal thickness vibration has a coupling k² of under 0.1%, however the plate is cut. A shear thickness vibration's k² is under 0.1% in any cut.", "In a film that its substrate holds in the plane, the transverse coefficient e₃₁,f, which is the charge on its faces for a stretch in the plane, is up to 0.01 C/m² in size, with the film's normal along (x, y, z) = (0.56, 0.56, 0.61). The harvesting figure e₃₁,f²/ε is under 0.1 GPa.", "In size, the largest longitudinal d is 0.2 pC/N, along [111]. The largest voltage coefficient g of a plate with electrodes on its faces, which is d over the free crystal's permittivity, both along its normal, is 1.4 mV m/N, along [111]. The largest shear coefficient of any cut is 0.3 pC/N in size, with the field along [001], and the shear in the plane normal to the field. The crystal isn't polar, so an equal pressure on all sides gives no polarisation.", "No total e here reaches 0.1 C/m², and two programs' values can differ by 0.02 C/m², so e and the figures that follow from it are rough."]}, "run_times": {"this_property": ["r²SCAN+rVV10 finite-difference Γ-point phonons with their ground state (14 atoms, 5×5×5 k-mesh): 2.3 min on 16 vCPUs (Intel Xeon).", "r²SCAN DFPT permittivity and Born charges with their ground state (14 atoms, 5×5×5 k-mesh, further k-points of its own for the field's response): 44 s on 16 vCPUs (AMD EPYC).", "r²SCAN+rVV10 single point with Berry-phase polarisation (14 atoms, 6×6×6 k-mesh): 50 s on 4 vCPUs (Intel Xeon).", "r²SCAN+rVV10 single point with Berry-phase polarisation, 2 runs (14 atoms, 6×6×6 k-mesh): 33 to 40 s each on 16 vCPUs (Intel Xeon).", "Together these used 72 vCPU-minutes."]}}